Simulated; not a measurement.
{"formula": "CsNpSn2Br8", "space_group": "P-1", "property": "magnetic ground state among collinear orders", "method": {"name": "r²SCAN+rVV10", "program": "dft", "known_error": "On compounds of Ce, Yb and the actinides in our tests, it told rightly whether a magnet has a net moment or is an antiferromagnet in 29 of 41, and gave moments to 30 of 43 that have no magnetic order."}, "notes": ["The moments are spins alone, and a site's is that within a sphere whose radius is about 0.4 of its atom's shortest bond.", "The values with spin–orbit coupling rest on a further run, with no atom moved and the spins started along c. All the others leave it out. A small change in an actinide's spin doesn't show that the coupling matters little.", "A partly filled 5f shell has several states in r²SCAN, and a calculation can end in one that is up to 0.1 eV per atom above the lowest, with another gap and another ranking of the magnetic orders.", "The moments on neptunium are the spins alone, without the orbital moment, which opposes the spin and is usually as large or larger. The real moments on neptunium, and their order, may be quite different, or they may vanish.", "r²SCAN puts the filled 5f levels of neptunium too high and the empty ones too low, so the real gap may be much wider than r²SCAN's, as it was by 1.5 to 2 eV in our tests of three dioxides.", "With spin–orbit coupling a gap in r²SCAN+rVV10 is usually too narrow, so it needn't be nearer the real one than the gap without."], "caution": "Some of these results are doubtful; see the notes after them.", "values": {"magnetic_order": "ferromagnetic", "kind_of_order_is_decided_in_this_method": false, "net_moment_μB_per_formula_unit": 4.0, "magnetisation_T": 0.11, "site_moments_μB": {"Np": 3.74}, "with_spin_orbit": {"sizes_of_spin_moments_μB": {"Np": 3.61}, "net_spin_moment_μB_per_formula_unit": 3.88}, "without_it_on_the_same_k_points": {"sizes_of_spin_moments_μB": {"Np": 3.74}, "net_spin_moment_μB_per_formula_unit": 4.0}, "list_of_orders": [{"order": "spins opposed in all of the Np–Np pairs at 6.70 Å, all at 6.87 Å and all at 9.86 Å", "energy_meV_per_magnetic_atom": -0.1}, {"order": "spins opposed in none of the Np–Np pairs at 6.70 Å, all at 6.87 Å and none at 9.86 Å", "energy_meV_per_magnetic_atom": -0.1}, {"order": "spins opposed in none of the Np–Np pairs at 6.70 Å, all at 6.87 Å and all at 9.86 Å", "energy_meV_per_magnetic_atom": 0.0}, {"order": "parallel spins", "energy_meV_per_magnetic_atom": 0}]}, "structure": {"cell": {"a": 6.697, "b": 6.872, "c": 9.863, "alpha": 80.19, "beta": 82.9, "gamma": 89.77}, "sites": [["Cs", "1a", 0, 0, 0], ["Np", "1b", 0, 0, 0.5], ["Sn", "2i", 0.5064, 0.5259, 0.2427], ["Br", "2i", 0.2525, 0.3566, 0.4794], ["Br", "2i", 0.2739, 0.8861, 0.2817], ["Br", "2i", 0.256, 0.8388, 0.7036], ["Br", "2i", 0.233, 0.4467, 0.0825]], "relaxed_in": "r²SCAN+rVV10", "starting_structure": "a calculated one from the Alexandria database"}, "ground_state": {"method": "r²SCAN+rVV10", "program": "dft", "energy_above_hull_meV_per_atom": 91}, "notes_on_the_results": {"notes": ["By their coarse meshes of k-points, the list's energies can be several meV off.", "The lowest orders that were compared lie within 1 meV per magnetic atom of each other, so in this method the crystal would order only below about 10 K, if at all, unless other pairs of spins couple more strongly.", "The crystal's relaxation moved far from the starting structure.", "The magnetic order is undecided, since the lowest states are too close to rank with confidence. One of them has opposed spins and no net moment, and the values are for another.", "This is the lowest state found from 12 collinear starts. The list's distances and energies, per Np, are from rougher runs with fewer k-points, on the structure relaxed from parallel spins. With the full k-points, and relaxed only where that promised a gain, the best other state lies 0.1 meV per Np higher. In the rougher runs, an opposed order at −0.1 meV per Np has a gap in r²SCAN+rVV10 that is 0.06 eV wider than parallel spins'. The list leaves out further states, from +0.1 up."]}}